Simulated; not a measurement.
{"formula": "HfTiMoCo", "space_group": "F-43m", "property": "a calculation that gave no result", "of": {"calculation": "the spins' linear response", "settings": {"transition": "Néel", "functional": "r2SCAN"}}, "method": {"name": "the spins' linear response, for the crystal as relaxed in r²SCAN", "program": "dft"}, "notes": ["The remaining notes are on the crystal's structure and ground state.", "r²SCAN puts the magnetic metals Cr, Fe and Co too low in energy beside many of their compounds, so one that has been made can seem unstable, most of all where that element is among its competing phases."], "caution": "The crystal's structure or ground state is in some doubt; see the notes after the results.", "structure": {"cell": {"a": 6.288}, "sites": [["Hf", "4a", 0, 0, 0], ["Ti", "4b", 0.5, 0.5, 0.5], ["Mo", "4c", 0.25, 0.25, 0.25], ["Co", "4d", 0.75, 0.75, 0.75]], "relaxed_in": "r²SCAN", "starting_structure": "a calculated one from the Alexandria database"}, "ground_state": {"method": "r²SCAN", "program": "dft", "energy_above_hull_meV_per_atom": 128, "magnetic_order": "antiferromagnetic"}, "notes_on_the_results": {"notes": ["The calculation in r²SCAN gave no ordering temperature. The response couldn't be completed, as happens where a moment dies on the finer mesh or the state is unstable, so there are no values.", "The remaining notes are on the crystal's structure and ground state.", "Only some starts reach its moments, and DFT often gives such a metal moments that the real one lacks, so this one's may not be real.", "In its magnetic order, a distortion strains the crystal by up to 0.2%, which is averaged out in the structure that is given."]}, "run_times": {"this_calculation": ["r²SCAN single point (8 atoms, 108 k-points, spin-polarised, light settings): 20 s on 4 vCPUs (Intel Xeon).", "r²SCAN single point with exchange couplings, stopped by an error (8 atoms, 864 k-points, spin-polarised): 2.0 min on 16 vCPUs (Intel Xeon).", "Together these used 33 vCPU-minutes."]}}